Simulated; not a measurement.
{"formula": "Mg2Ni12P7", "space_group": "P-6", "property": "relaxed structure and formation energy", "method": {"name": "r²SCAN", "program": "dft", "known_error": "On compounds other than oxides and halides in our tests, it missed measured formation enthalpies by 0.06 eV per atom and volumes by 1.6% on average. Its competing phases and elements may have used any of our builds. Put on one zero, their energies agreed within 0.13 meV per atom in nine of ten, but about one magnetic run in fifty ended in another state."}, "notes": ["A learned potential took the relaxation's first steps, and DFT finished it. No distortion of lower symmetry was looked for, except any that an order of spins or orbitals brings, so the crystal may be unstable against one.", "The hull is built from a list of measured and predicted phases of these elements, in the same method. Most of those were relaxed by a learned potential and then loosely by DFT, which in a few left the potential's cell as it was.", "In our tests the cohesive energies of 22 transition metals missed by 0.4 eV per atom on average, and a compound carries its elements' errors in proportion.", "The states at the Fermi level are averaged over about 0.1 eV.", "A label such as Mg1 counts that element's sites, in the structure's order.", "The formation energy is relative to hcp Mg, ferromagnetic fcc Ni and black P (measured enthalpies usually start from red P or else from white P, which lies higher).", "Our list of phases has no other structure of this formula, so none was compared."], "values": {"formation_energy_eV_per_atom": -0.577, "energy_above_hull_meV_per_atom": 0, "cohesive_energy_eV_per_atom": 4.53, "band_gap_eV": 0.0, "states_at_fermi_level_per_eV_per_atom": 0.64, "unenhanced_sommerfeld_coefficient_mJ_per_K2_per_mol_of_atoms": 1.51, "density_g_per_cm3": 6.52, "volume_Å3_per_atom": 11.75, "magnetic_order": "none", "dimensions_of_bonding": 3, "is_polar": false, "nearest_neighbours_Å": {"Ni–P": 2.16, "Mg–P": 2.77}, "neighbours": {"Mg1 and Mg2": "6 P at 2.77 to 2.79 Å [MgP₆ trigonal prism]", "Ni1 and Ni3": "4 P at 2.17 to 2.31 Å and 5 Ni at 2.52 to 2.77 Å [NiP₄ tetrahedron, angles 100 to 115°]", "Ni2": "4 P (1 at 2.16, 1 at 2.24 and 2 at 2.26 Å) and 7 Ni at 2.52 to 2.65 Å [NiP₄ tetrahedron, angles 97 to 115°]", "Ni4": "5 P (1 at 2.31, 2 at 2.45 and 2 at 2.51 Å) and 9 Ni at 2.64 to 2.92 Å", "P1": "9 Ni (3 at 2.16 and 6 at 2.45 Å) [PNi₉ tricapped trigonal prism]", "P2": "7 Ni at 2.17 to 2.51 Å and 2 Mg at 2.77 Å", "P3": "7 Ni at 2.20 to 2.31 Å and 2 Mg at 2.79 Å"}, "shortest_distances_of_other_pairs_Å": {"Mg–Ni": 2.86, "Mg–Mg": 3.54}, "lowest_mixture_of_other_formulas": [{"formula": "MgNi3P2", "space_group": "C2/m", "share_of_atoms": 0.571, "formation_energy_eV_per_atom": -0.61, "structure_is_from": "Alexandria"}, {"formula": "Ni2P", "space_group": "Fm-3m", "share_of_atoms": 0.429, "formation_energy_eV_per_atom": -0.524, "structure_is_from": "Alexandria"}], "energy_above_that_mixture_meV_per_atom": -4}, "structure": {"cell": {"a": 8.97, "c": 3.542}, "sites": [["Mg", "1a", 0, 0, 0], ["Mg", "1d", "1/3", "2/3", 0.5], ["Ni", "3j", 0.1043, 0.3995, 0], ["Ni", "3j", 0.3894, 0.2111, 0], ["Ni", "3k", 0.0476, 0.7699, 0.5], ["Ni", "3k", 0.545, 0.1168, 0.5], ["P", "1e", "2/3", "1/3", 0], ["P", "3j", 0.0796, 0.6281, 0], ["P", "3k", 0.257, 0.0389, 0.5]], "relaxed_in": "r²SCAN", "before_relaxation": {"source": "a calculated one from the Open Quantum Materials Database", "space_group": "P-6", "cell": {"a": 9.029, "c": 3.567}, "sites": [["Mg", "1a", 0, 0, 0], ["Mg", "1d", "1/3", "2/3", 0.5], ["Ni", "3j", 0.1054, 0.3994, 0], ["Ni", "3j", 0.3885, 0.21, 0], ["Ni", "3k", 0.0474, 0.7694, 0.5], ["Ni", "3k", 0.5457, 0.1187, 0.5], ["P", "1e", "2/3", "1/3", 0], ["P", "3j", 0.0784, 0.6266, 0], ["P", "3k", 0.2567, 0.0387, 0.5]]}}, "notes_on_the_results": {"notes": ["Through its 6 P, each Mg shares faces with 2 Mg, edges with 12 Ni, and corners with 18 Ni. Through their 4 P, Ni1 and Ni3 each share edges with 3 Mg and 5 Ni, and corners with 2 Mg and 14 Ni (Ni–P–Ni 100 to 144°). Through its 4 P, Ni2 shares edges with 1 Mg and 7 Ni, and corners with 4 Mg and 12 Ni (Ni–P–Ni 103 to 144°). Through its 5 P, Ni4 shares edges with 1 Mg and 11 Ni, and corners with 4 Mg and 12 Ni (Ni–P–Ni 110 to 140°).", "The Ni₂P in the mixture lies 33 meV per atom below a measured form, which is in space group P-62m (COD 1537576).", "The relaxed crystal is itself among the listed phases, one built by analogy with a form of Mg₂Co₁₂P₇.", "No lower state came from starting with parallel or opposed spins."]}, "run_times": {"relaxation_and_ground_state": ["The learned potential PET-OMat, first guess at the structure, which DFT may not use (21 atoms): 18 s on 4 vCPUs (AMD EPYC).", "r²SCAN single point, 2 runs (21 atoms): 28 s (160 k-points, light settings) and 52 s (63 k-points, spin-polarised) on 4 vCPUs (Intel Xeon).", "r²SCAN single point, 14 runs: from 9 s to 52 s (both of those: 21 atoms, 160 k-points, spin-polarised, light settings) on 16 vCPUs, summing to 4.3 min.", "r²SCAN relaxation (21 atoms, 176 k-points, 6 steps): 37 s on 16 vCPUs (Intel Xeon).", "r²SCAN single point with band energies (21 atoms, 275 k-points, bands at 144 k-points): 22 s on 16 vCPUs (AMD EPYC).", "Together these used 91 vCPU-minutes."]}}